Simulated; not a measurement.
{"step": "Hf(NH2)F3* → Hf(NH2)F2* + F*", "face": "HfN(100)", "about": "Part of a network of reactions for the thermal atomic layer deposition of HfN on itself. The slab was cut from the crystal at rev-vdW-DF2's lattice (a = 4.529 Å), and is 6.9 Å thick, with its lowest 50% of atoms held and Hf and N outermost. In rev-vdW-DF2 it had the lowest surface energy of 6 endings with the film's own formula, of 6 low-index faces that aren't polar, each in its smallest cell. In rev-vdW-DF2's tests of this slab with Cl, CO and an adatom, a finer k-mesh than the energies' moved an energy of adsorption by up to 0.02 eV (1.1%), a wider cell (where the site was the same) by 0.01 eV (0.6%), and more held layers by 0.07 eV (3.0%), where the percentages are of those energies' mean size. Its low work function can bring the program's warning of density in the vacuum, but 7.5 Å more vacuum moved the energies of NH₃, NH₂ and Br by at most 0.001 eV (0.1% of their binding). Vibrations are taken on a rigid slab, so by the reduced mass the stretch of a bond to one of its N, other than H's, can be a quarter or more too low.", "method": "Plane-wave PAW DFT in our DFT code. rev-vdW-DF2 made the structures and vibrations, from starts that learned potentials proposed, and r²SCAN+rVV10, optB88-vdW and RPBE are single points on those structures. optB88-vdW is close kin to rev-vdW-DF2, so their agreement shows little, and RPBE has no dispersion, so it binds large fragments too weakly. A star marks what is adsorbed. Each fragment is alone in its cell on a clean face, where a film that grows is crowded and rough. Energies are electronic, with no zero-point energy unless they say so. The slab is Hf40N40, with its lowest 40 atoms held, in a cell of 1.03 nm² by 25 Å, with a dipole correction. Its k-mesh is 2×2 shifted for structures and 3×3 for energies, which are extrapolated from a Gaussian smearing of 0.2 eV. Each energy had a search for lower electronic states. rev-vdW-DF2's also tested for a magnet, and the other methods have spin only where it found one. Wavenumbers are with the slab held still, so by the reduced mass the stretch of a bond to one of its atoms is too low, by up to about half where that atom is much the lighter. Reactants and products are each at their lowest found, and apart, from runs that aren't among those timed here. Atoms count as bonded within 1.22 times the sum of their covalent radii plus 0.1 Å, and hollows of different stacking aren't told apart.", "search": "The learned potential PET-MAD began 18 scans and 40 guesses with the bonds half made, and refined the lowest, which it also tried at 24 other places. Another learned potential climbed from 32 copies of the lowest tops. DFT tried 3 of the lowest paths, and a lower one may exist. Moves between sites and conformers are taken to be faster than the step. One calculator jumped between all these structures, which is the likely cause of any warning on its trajectory's energy.", "known_errors": ["Against 15 barriers of small molecules on Ru, Rh, Ir and NiAl, derived from measurements (three are those of functionals that match molecular beams, one of them RPBE), the mean absolute error was 0.41 eV (46% of the mean size) in rev-vdW-DF2, 0.50 (55%) in r²SCAN+rVV10, 0.35 (39%) in optB88-vdW and 0.16 (18%) in RPBE. On average rev-vdW-DF2 put the 7 from the gas 0.56 eV (77%) too low, the 5 splittings on the surface 0.29 eV (31%) too low and the 3 recombinations 0.28 eV (22%) too high. In rev-vdW-DF2, 29 differences between them of over 0.2 eV (0.87 on average) were 58% off, and 86% had the right sign. So rev-vdW-DF2 missed our pass mark (0.2 eV and 25%, with differences under 50% off and 85% right in sign). RPBE met it. Trends between faces are barely tested. No measured case had a halogen, a precursor or a large ligand, or was on Mo or a silicide.", "In all 26 whole reactions that were checked against tabulated enthalpies (of metal halides, carbonyls and RuO₄), all four methods put the way from the gaseous precursor to the film too far uphill, by a mean 1.6 to 1.9 eV a molecule (47% to 57% of the mean size). Their spread doesn't show this error, and how it's shared among the steps is unknown.", "A random 162 steps were searched again on PET-MAD alone, about three times as hard and from another seed. In rev-vdW-DF2 its top was over 0.1 eV lower (about 14% of a typical barrier) in 24, and that much higher in 11. Only 10 of the lower ones were converged saddles that lead to the products, and those were at most 0.5 eV lower.", "As a test of the program alone, VASP made r²SCAN+rVV10 single points on the same structures for 1099 steps of smaller fragments without spin. Its barriers differed from our DFT code's by a mean 0.004 eV (0.6% of their mean size), and by at most 0.03."], "outcome": "The top is a saddle that was converged on DFT's forces, with a negative curvature along its mode. DFT relaxations from its two sides gave the structures before and after it. Those could stop at 0.05 eV/Å, so either may be a shelf and no true minimum.", "top_above_the_reactants_eV": {"rev-vdW-DF2": 1.31, "r²SCAN+rVV10": 1.29, "optB88-vdW": 1.23, "RPBE": 1.03, "range": "0.28 eV, 23% of their mean size (0.08 eV without RPBE)"}, "reaction_energy_eV": {"rev-vdW-DF2": 0.58, "r²SCAN+rVV10": 0.47, "optB88-vdW": 0.5, "RPBE": 0.16, "range": "0.42 eV, 98% of their mean size (0.11 eV without RPBE)", "signs": "agree"}, "rates": {"about": "By transition-state theory, at kT/h over the highest in free energy of the top and the two sides, with no tunnelling, diffusion or count of equivalent paths. Where two fragments meet, a constant is per site, and is to be multiplied by both coverages. The adsorbate's atoms vibrate harmonically on a rigid slab, with imaginary modes and those under 50 cm⁻¹ raised to that, which understates the entropy of what is loosely bound.", "°C": [200, 300, 400], "forward": {"rev-vdW-DF2_zero_point_change_to_the_top_eV": -0.02, "rev-vdW-DF2_prefactor_over_the_top_at_300_°C_per_s": "1.9e+13", "log10_rate_constant_per_s": {"rev-vdW-DF2": [-0.5, 1.9, 3.6], "r²SCAN+rVV10": [-0.3, 2.1, 3.8], "optB88-vdW": [0.3, 2.6, 4.2], "RPBE": [2.4, 4.3, 5.7], "range": [2.9, 2.4, 2.1], "range_without_RPBE": [0.8, 0.7, 0.6]}}, "backward": {"rev-vdW-DF2_zero_point_change_to_the_top_eV": 0.0, "rev-vdW-DF2_prefactor_over_the_top_at_300_°C_per_s": "2.0e+12", "log10_rate_constant_per_s": {"rev-vdW-DF2": [4.6, 5.9, 6.9], "r²SCAN+rVV10": [3.5, 5.1, 6.2], "optB88-vdW": [4.5, 5.8, 6.8], "RPBE": [3.0, 4.6, 5.7], "range": [1.6, 1.3, 1.2], "range_without_RPBE": [1.1, 0.8, 0.7]}}}, "in_rev-vdW-DF2": {"apart": {"Hf(NH2)F3*": "Hf to 4 Hf and 1 N; F to 1 Hf (×3); N to 1 Hf", "Hf(NH2)F2*": "Hf to 4 Hf and 1 N; F to 1 Hf; N to 1 Hf", "F*": "F to 1 Hf"}, "along_the_path": {"before": {"eV_against_the_top_on_the_structures_mesh": -1.18, "parting_Hf1–F4_Å": 2.18, "bonded": "Hf to 4 Hf and 1 N; F to 1 Hf (×2); N to 1 Hf"}, "top": {"eV_against_the_top_on_the_structures_mesh": 0.0, "parting_Hf1–F4_Å": 3.89, "bonded": "Hf to 4 Hf and 1 N; F to 1 Hf; F to 2 Hf; N to 1 Hf"}, "after": {"eV_against_the_top_on_the_structures_mesh": -0.62, "parting_Hf1–F4_Å": 5.28, "bonded": "Hf to 4 Hf and 1 N; F to 1 Hf (×2); N to 1 Hf"}}, "at_the_top": {"bonds_to_the_slab_Å": {"Hf1–N(s)": [2.26], "Hf1–Hf(s)": [3.01, 3.26, 3.31, 3.57], "F2–Hf(s)": [2.18], "F4–Hf(s)": [2.18, 2.45], "N5–Hf(s)": [2.27]}, "own_bonds_Å": {"Hf1–F2": 2.08, "Hf1–F3": 1.93, "Hf1–N5": 2.19, "N5–H6": 1.03, "N5–H7": 1.03}, "bader_charge_e": -1.22, "bader_charges_e": {"Hf1": 1.71, "F2": -0.78, "F3": -0.73, "F4": -0.8, "N5": -1.35, "H6": 0.35, "H7": 0.38}, "work_function_eV": {"clean": 2.87, "with_it": 4.05}, "d_band_centre_of_the_bonded_atoms_when_clean_eV": 1.44, "largest_move_of_a_slab_atom_Å": 0.21, "wavenumbers_cm-1": "88i 54 75 95 99 124 137 145 234 329 344 375 412 456 497 587 661 706 1480 3314 3398", "structure_Å": "Hf1 0.00 0.00 2.28; F2 1.64 -1.27 2.12; F3 0.31 0.68 4.06; F4 -2.64 -2.80 1.74; N5 -2.15 0.37 2.24; H6 -2.41 1.11 2.90; H7 -2.70 -0.46 2.49; Hf(s) -1.33 -2.43 0.03; Hf(s) 0.82 1.76 -0.03; Hf(s) -2.28 0.71 0.00; Hf(s) 1.84 -1.37 -0.04; N(s) -0.24 -0.37 0.06; Hf(s) -4.24 -3.34 -0.05"}}, "run_times": ["a search for a fragment's poses with the learned potential PET-MAD (87 atoms): 315 s on 16 vCPUs (Intel Xeon).", "a search for a step's saddles with the learned potential PET-MAD (87 atoms): 1,009 s on 16 vCPUs (AMD EPYC).", "rev-vdW-DF2 search for a saddle and its ends in our DFT code, with the learned potential PET-MAD choosing the steps, 2 runs (87 atoms): 678 to 1,602 s each on 16 vCPUs (AMD EPYC, Intel Xeon).", "rev-vdW-DF2 relaxation of a slab in our DFT code (80 atoms): 41 s on 16 vCPUs (AMD EPYC).", "rev-vdW-DF2 single point on a slab in our DFT code, with a search for lower electronic states, 3 runs (80 to 87 atoms): 50 to 848 s each on 16 vCPUs (AMD EPYC, Intel Xeon).", "r²SCAN+rVV10 single point on a slab in our DFT code, with a search for lower electronic states, 2 runs (80 to 87 atoms): 185 to 747 s each on 16 vCPUs (AMD EPYC, Intel Xeon).", "optB88-vdW single point on a slab in our DFT code, with a search for lower electronic states, 2 runs (80 to 87 atoms): 68 to 159 s each on 16 vCPUs (AMD EPYC, Intel Xeon).", "RPBE single point on a slab in our DFT code, with a search for lower electronic states, 2 runs (80 to 87 atoms): 56 to 60 s each on 16 vCPUs (AMD EPYC).", "searches for saddles and their ends with a learned potential, and not DFT (87 atoms): 16 s on one shared H100.", "rev-vdW-DF2 force constants of an adsorbate by finite differences in our DFT code, 2 runs (87 atoms): 452 to 594 s each on 16 vCPUs (Intel Xeon)."]}